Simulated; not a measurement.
{"formula": "Co", "space_group": "P6/mmm", "property": "plasma frequency and Fermi velocity", "method": {"name": "r²SCAN", "program": "The DFT code and BoltzTraP2 26.3.1", "known_error": "In our tests on 28 metals, its plasma frequencies missed the measured ones by 13% in the median and were mostly too high, most of all in the magnets Fe and FeSn, at 1.7 and 2.6 times the measured."}, "notes": ["BoltzTraP2 interpolated the bands from 462 irreducible k-points. The sums over the Fermi surface are at 300 K, without spin–orbit coupling. The plasma frequency is Drude's, unscreened. All electrons are taken to have one mean free path λ, which isn't calculated. Correlations that make electrons heavier are left out.", "These are the figures of the magnetic order that is given, and can change much with that order.", "The remaining notes are on the crystal's structure and ground state.", "r²SCAN can give a metal moments that are too large, or that the real one lacks, and can choose the wrong order."], "caution": "The crystal's structure or ground state is in some doubt; see the notes after the results.", "values": {"plasma_frequency_eV": 6.74, "rms_fermi_velocity_1e5_m_per_s": 5.14, "resistivity_times_mean_free_path_1e-16_ohm_m2": 7.1, "lowest_plasma_frequency_eV": 6.58, "highest_plasma_frequency_eV": 7.06, "resistivity_times_mean_free_path_along_best_axis_1e-16_ohm_m2": 7.07, "resistivity_times_mean_free_path_along_worst_axis_1e-16_ohm_m2": 7.16, "spin_polarisation_of_current_percent": 46}, "measured": ["Measured on Co (P63/mmc): plasma energy 3.97 eV (Drude fit by eye to infrared optical constants).", "Measured on Co (P63/mmc): product of resistivity and mean free path 12.2 10⁻¹⁶ Ω m² (film, by Fuchs' model, Fuchs-Sondheimer fit of resistivity against thickness)."], "structure": {"cell": {"a": 3.939, "c": 2.412}, "sites": [["Co", "1a", 0, 0, 0], ["Co", "2d", "1/3", "2/3", 0.5]], "relaxed_in": "r²SCAN", "starting_structure": "a calculated one from the Open Quantum Materials Database"}, "ground_state": {"method": "r²SCAN", "program": "dft", "energy_above_hull_meV_per_atom": 102, "magnetic_order": "ferromagnetic"}, "notes_on_the_results": {"notes": ["The plasma frequency is 6.58 eV in the ab plane and 7.06 along c, with a root mean square of 6.74.", "The resistivity times λ is 7.07 × 10⁻¹⁶ Ω m² in the ab plane and 7.16 along c, with a harmonic mean of 7.10.", "The mean plasma frequency is 5.75 eV for the majority spin and 3.52 eV for the minority spin, which add in squares. In these sums the two spins have 0.13 and 0.58 states per eV and atom, with root-mean-square velocities of 10.3 and 2.97 × 10⁵ m/s. With one relaxation time, the current's spin polarisation is 46%, in favour of the majority spin.", "The remaining notes are on the crystal's structure and ground state.", "The crystal lies 102 meV per atom above another structure of this formula, one from the Materials Project in space group Im-3m.", "Another structure of this formula, a measured one (COD 9010968) in space group Fm-3m, lies 96 meV per atom below the crystal."]}, "run_times": {"this_property": ["r²SCAN single point with band energies, 3 runs (3 atoms, 7,803 k-points, spin-polarised): from 31 s (bands at 320 k-points) to 50 s (bands at 190 k-points) on 4 vCPUs (Intel Xeon), summing to 1.9 min.", "BoltzTraP2, band interpolation and Boltzmann transport, 2 runs (3 atoms, 9 bands): 15 s (190 irreducible k-points) and 17 s (462 irreducible k-points) on 4 vCPUs (AMD EPYC).", "Together these used 9.7 vCPU-minutes."]}}